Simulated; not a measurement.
{"formula": "Ta3MoS8", "space_group": "Cm", "property": "plasma frequency and Fermi velocity", "method": {"name": "r²SCAN+rVV10", "program": "The DFT code and BoltzTraP2 26.3.1", "known_error": "In our tests on 28 metals, its plasma frequencies missed the measured ones by 13% in the median and were mostly too high, most of all in the magnets Fe and FeSn, at 1.7 and 2.6 times the measured."}, "notes": ["BoltzTraP2 interpolated the bands from 1006 irreducible k-points. The sums over the Fermi surface are at 300 K, without spin–orbit coupling. The plasma frequency is Drude's, unscreened. All electrons are taken to have one mean free path λ, which isn't calculated. Correlations that make electrons heavier are left out.", "These are the figures of the magnetic order that is given, and can change much with that order.", "The remaining notes are on the crystal's structure and ground state.", "The magnetic orders were compared without spin–orbit coupling, which is strong on Ta, and can change which is lowest.", "r²SCAN+rVV10 can give a metal moments that are too large, or that the real one lacks, and can choose the wrong order."], "caution": "Some of these results are doubtful; see the notes after them.", "structure": {"cell": {"a": 24.532, "b": 3.295, "c": 5.704, "beta": 94.47}, "sites": [["Ta", "2a", 0, 0, 0], ["Ta", "2a", 0.2502, 0, 0.7447], ["Ta", "2a", 0.4999, 0, 0.5018], ["Mo", "2a", 0.7503, 0, 0.2501], ["S", "2a", 0.0638, 0, 0.3541], ["S", "2a", 0.1883, 0, 0.0645], ["S", "2a", 0.3124, 0, 0.106], ["S", "2a", 0.4358, 0, 0.8114], ["S", "2a", 0.5644, 0, 0.8545], ["S", "2a", 0.6872, 0, 0.5574], ["S", "2a", 0.8135, 0, 0.5997], ["S", "2a", 0.9362, 0, 0.3109]], "relaxed_in": "r²SCAN+rVV10", "starting_structure": "a calculated one from the Materials Project"}, "values": {"plasma_frequency_eV": 1.37, "rms_fermi_velocity_1e5_m_per_s": 2.5, "resistivity_times_mean_free_path_1e-16_ohm_m2": 71.2, "lowest_plasma_frequency_eV": 0.13, "highest_plasma_frequency_eV": 1.86, "resistivity_times_mean_free_path_along_best_axis_1e-16_ohm_m2": 39.3, "resistivity_times_mean_free_path_along_worst_axis_1e-16_ohm_m2": null}, "ground_state": {"method": "r²SCAN+rVV10", "program": "dft", "energy_above_hull_meV_per_atom": 7, "magnetic_order": "antiferromagnetic"}, "notes_on_the_results": {"notes": ["The plasma frequency is 1.86 eV along c, 1.48 along b and 0.13 normal to the bc plane, with a root mean square of 1.37. On their own k-mesh, these sums have 0.22 states per eV and atom at the Fermi level.", "The resistivity times λ is 39.3 × 10⁻¹⁶ Ω m² along c, 61.0 along b and 3200 normal to the bc plane, with a harmonic mean of 71.2. A product of over 999 isn't given as a value, since it is only rough, and the k-mesh's noise can make it far too low.", "A plasma frequency under 0.2 eV may be mostly the k-mesh's noise."]}, "run_times": {"this_property": ["r²SCAN+rVV10 single point with band energies, 9 runs (24 atoms, 225 k-points, spin-polarised): from 67 s (bands at 56 k-points) to 3.8 min (bands at 320 k-points) on 16 vCPUs (AMD EPYC), summing to 26 min.", "BoltzTraP2, band interpolation and Boltzmann transport, 4 runs (24 atoms): from 3 s (16 bands, 56 irreducible k-points) to 7 s (18 bands, 1,006 irreducible k-points) on 4 vCPUs (AMD EPYC), summing to 17 s.", "Together these used 6.9 vCPU-hours."]}}